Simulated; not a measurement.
{"material": "Pnma TiB(210) on P2₁/m MoTe₂(001)", "family": "joints between two conductors", "design": {"substrate": "MoTe2 P2_1/m", "film": "TiB", "fit": 1}, "method": "One abrupt interface between two stoichiometric slabs in vacuum, at 0 K, with the film strained to the substrate. Indices are on the axes of each space group's standard setting. Each crystal was relaxed beforehand in r²SCAN+rVV10 in VASP. The learned potential PET-MAD ranked its faces and endings, and with D3 chose the arrangement, and but for magnetic metals and some other magnets set the film's thinning and inner displacements and each slab's far face, which DFT holds as they are. r²SCAN+rVV10 in our DFT code (PAW, 480 eV, dipole correction) relaxed up to 6 Å on each side of the interface, and the same atoms of each slab alone, for up to three pairs of endings. The values are those of the pair with the highest work of separation less the cost of its two cuts, which is the potential's less what the bare slabs gain in DFT.", "check_against_measurements": {"summary": "The works were compared with published values for 30 pairs. The 6 pairs of solid elements, whose values rest on estimated surface energies, were 0.27 J/m² off (root mean square), but the 24 of a metal on a carbide, nitride or boride, mostly measured as liquid drops and then raised by 28% (the median by which the solid metals' calculated surface energies exceed their liquids' measured surface tensions), were 1.3 J/m² too high on average, and their differences hardly beat predicting none (1.15 against 1.26 J/m²). The work functions of 41 faces, nearly all of elements, were 0.31 eV off, and 0.11 eV too low on average. Works between other compounds, and the distance, are unchecked. About a fifth of the library was added after this comparison: most of its magnets, ordered alloys and semimetals, every crystal of over 24 atoms, and those with Pr, Nd or a noble gas.", "properties": {"work of separation": {"bar": "missed, with an error in a change of 1.18 J/m², against a bar of 0.45 and 1.44 for predicting no change", "least_change_taken_as_resolved": "1.45 J/m²"}, "contact potential": {"bar": "missed, with an error in a change of 0.41 eV, against a bar of 0.30 and 0.82 for predicting no change", "least_change_taken_as_resolved": "0.45 eV"}}}, "warnings": ["Nothing tests how far the two crystals would react in time, or whether this interface could be grown. Other faces, endings or oxygen contents can give very different values."], "caution": "Some of these results are doubtful; see the notes after them.", "substrate": {"formula": "MoTe2", "space_group": "P2_1/m", "lattice_lengths_A": [6.331, 3.497, 14.167], "face": "(001)", "cells_in_the_ending": 1, "outer_planes_before_relaxing": "Te, Te at 0.6 Å, Mo₂ at 2.1 Å", "on_the_relaxed_bare_face": "each element's outermost atom lies at a depth of 0.0 Å for Te and 1.9 Å for Mo", "bare_work_function_eV": 4.76}, "film": {"formula": "TiB", "space_group": "Pnma", "lattice_lengths_A": [6.101, 3.047, 4.554], "face": "(210)", "cells_in_the_ending": 1, "outer_planes_before_relaxing": "Ti₂B₂, Ti₂B₂ at 0.7 Å, Ti₂B₂ at 2.2 Å, Ti₂B₂ at 2.9 Å", "on_the_relaxed_bare_face": "each element's outermost atom lies at a depth of 0.0 Å for B and 0.1 Å for Ti", "note": "The lattice lengths are the unstrained crystal's, and the bare levels the strained film's.", "bare_work_function_eV": 4.27}, "fit": "3 cells of TiB(210) on 5 of MoTe₂(001), with [1-2-1] along [120], in 110.7 Å² and 204 atoms; the film is strained by −1.9% and −4.2% in the plane and +1.0% along its normal", "values": {"work_of_separation_J_per_m2": 1.12, "shortest_distance_across_A": 2.47, "contact_potential_eV": -0.49}, "standard_errors": {"contact_potential_eV": 0.01, "shortest_distance_across_A": 0.01}, "definitions": {"work_of_separation_J_per_m2": "The energy to part the interface into two relaxed slabs, with the film still strained.", "shortest_distance_across_A": "The shortest distance between an atom of the substrate and one of the film.", "contact_potential_eV": "The film's work function less the substrate's, on the bare faces that join.", "standard_errors": "Rough allowances for tied endings, a field in a slab, charge in r²SCAN's bands or a semimetal's gap on the k-mesh. They aren't statistical, and leave out the method's own error."}, "search": ["the learned potential PET-MAD, with D3's dispersion, relaxed 32 placings of 2 pairs of endings, and has a work of separation of 1.56 J/m² for this one", "MoTe₂ ends, before relaxing and in one cell of its face, in Te, Te at 0.6 Å, Mo₂ at 2.1 Å", "TiB ends, before relaxing and in one cell of its face, in Ti₂B₂, Ti₂B₂ at 0.7 Å, Ti₂B₂ at 2.2 Å, Ti₂B₂ at 2.9 Å"], "other_endings": ["in the same DFT with MoTe₂ ending in another arrangement of the same planes, which ranks 0.00 J/m² behind: contact potential −0.50 eV and work of separation 1.12 J/m², with a bare work function of 4.77 eV for MoTe₂ and B–Te nearest across (its joined cell's furthest atom, of Te, moved 0.50 Å)", "another pair of endings ties with the first, in this ranking or in the potential's alone, so its values could have come first"], "bonding": "shortest distance across 2.47 Å (B–Te, the film's atom first); contacts within 1.17 times their covalent radii and 0.7 Å of both atoms' shortest: B–Te 1.8 per nm² at 2.47–2.58 Å, Ti–Te 13.5 per nm² at 2.66–3.38 Å", "structure": {"cell_A": [[-6.995, 6.331, 0.0], [-10.492, -6.331, 0.0], [0.0, 0.0, 38.4]], "symbols": "Te Te Mo Mo Te Te Te Te Mo Mo Te Te Te Te Mo Mo Te Te Te Te Mo Mo Te Te Te Te Mo Mo Te Te Te Te Mo Mo Te Te Te Te Mo Mo Te Te Te Te Mo Mo Te Te Te Te Mo Mo Te Te Te Te Mo Mo Te Te B B Ti Ti Ti Ti B B B B Ti Ti Ti Ti B B B B Ti Ti Ti Ti B B B B Ti Ti Ti Ti B B B B Ti Ti Ti Ti B B B B Ti Ti Ti Ti B B B B Ti Ti Ti Ti B B B B Ti Ti Ti Ti B B B B Ti Ti Ti Ti B B B B Ti Ti Ti Ti B B B B Ti Ti Ti Ti B B B B Ti Ti Ti Ti B B B B Ti Ti Ti Ti B B B B Ti Ti Ti Ti B B B B Ti Ti Ti Ti B B B B Ti Ti Ti Ti B B B B Ti Ti Ti Ti B B B B Ti Ti Ti Ti B B", "substrate_atoms": 60, "positions_from_the_learned_potential_A": [[-11.37, 3.63, 6.92], [-13.11, 0.44, 7.49], [-6.12, -2.03, 8.86], [-11.37, 2.01, 9.07], [-4.38, -0.47, 10.41], [-6.12, -3.66, 11.02], [-6.13, 0.01, 14.1], [-11.37, 3.35, 14.57], [-4.24, -0.5, 16.01], [-13.34, 1.84, 15.93], [-6.16, -2.03, 17.49], [-11.33, 1.26, 17.65], [-7.87, 3.63, 6.92], [-9.62, 0.44, 7.49], [-9.62, 4.3, 8.86], [-7.87, 2.01, 9.07], [-0.88, -0.47, 10.41], [-9.62, 2.67, 11.02], [-2.67, 0.15, 13.93], [-7.81, 3.37, 14.32], [-7.87, 5.8, 15.82], [-9.4, 1.86, 15.9], [-9.53, 4.27, 17.45], [-7.93, 1.24, 18.01], [-4.37, 3.63, 6.92], [-6.12, 0.44, 7.49], [-6.12, 4.3, 8.86], [-4.37, 2.01, 9.07], [-14.87, -0.47, 10.41], [-6.12, 2.67, 11.02], [-16.64, 0.24, 13.9], [-4.37, 3.25, 14.49], [-14.97, -0.55, 15.79], [-6.27, 1.82, 16.02], [-6.13, 4.27, 17.34], [-4.38, 1.36, 17.92], [-11.37, -2.7, 6.92], [-2.62, 0.44, 7.49], [-13.11, -2.03, 8.86], [-11.37, -4.32, 9.07], [-11.37, -0.47, 10.41], [-13.11, -3.66, 11.02], [-13.08, 0.1, 13.93], [-11.27, -3.03, 14.47], [-11.18, -0.55, 15.8], [-2.46, 1.81, 16.03], [-13.06, -2.02, 17.24], [-11.35, -5.33, 18.06], [-7.87, -2.7, 6.92], [-16.61, 0.44, 7.49], [-9.62, -2.03, 8.86], [-7.87, -4.32, 9.07], [-7.88, -0.47, 10.41], [-9.62, -3.66, 11.02], [-9.55, 0.16, 13.84], [-7.99, -2.97, 14.47], [-8.06, -0.56, 15.97], [-9.58, -4.55, 16.16], [-9.69, -2.06, 17.65], [-14.7, 0.94, 18.0], [-5.76, -2.19, 31.48], [-10.17, -2.35, 31.48], [-11.16, 2.51, 31.44], [-7.96, -1.71, 31.43], [-5.74, 0.0, 30.91], [-8.96, 4.19, 30.9], [-4.24, -1.68, 30.78], [-7.95, 0.68, 30.78], [-10.69, 3.61, 29.42], [-8.11, -2.89, 29.42], [-10.31, -2.26, 29.2], [-5.93, -2.21, 29.2], [-3.73, -0.52, 28.79], [-8.12, -0.56, 28.79], [-9.19, 4.15, 28.59], [-5.92, 0.13, 28.59], [-9.82, -1.13, 27.24], [-6.09, -3.43, 27.24], [-8.28, -2.78, 27.06], [-10.9, 3.58, 27.07], [-8.71, 5.28, 26.62], [-6.08, -1.08, 26.61], [-8.32, -0.59, 26.43], [-3.9, -0.4, 26.43], [-7.79, -1.65, 25.08], [-11.05, 2.38, 25.08], [-6.24, -3.3, 24.9], [-10.03, -1.17, 24.91], [-7.83, 0.53, 24.45], [-4.05, -1.6, 24.43], [-6.29, -1.13, 24.26], [-1.87, -0.93, 24.25], [-5.76, -2.19, 22.9], [-10.18, -2.36, 22.92], [-11.2, 2.5, 22.73], [-7.99, -1.69, 22.72], [-5.78, -0.0, 22.35], [-9.01, 4.2, 22.25], [-4.24, -1.64, 22.05], [-7.99, 0.64, 22.1], [-10.69, 3.63, 20.72], [-8.13, -2.93, 20.77], [-10.33, -2.24, 20.53], [-5.95, -2.2, 20.5], [-3.77, -0.53, 20.0], [-8.11, -0.62, 20.01], [-9.2, 4.16, 19.91], [-5.95, 0.07, 20.16], [-4.59, 2.03, 31.48], [-9.0, 1.87, 31.48], [-3.0, 0.4, 31.44], [-6.8, 2.51, 31.43], [-15.07, -2.11, 30.91], [-11.3, -4.25, 30.9], [-3.08, 2.54, 30.78], [-6.79, 4.9, 30.78], [-2.53, 1.5, 29.42], [-6.95, 1.33, 29.42], [-9.15, 1.96, 29.2], [-4.76, 2.01, 29.2], [-13.06, -2.63, 28.79], [-6.95, 3.66, 28.79], [-11.52, -4.29, 28.59], [-15.25, -1.98, 28.59], [-8.66, 3.09, 27.24], [-4.92, 0.79, 27.24], [-7.12, 1.44, 27.06], [-2.74, 1.47, 27.07], [-11.04, -3.16, 26.62], [-4.92, 3.14, 26.61], [-7.16, 3.63, 26.43], [-13.22, -2.51, 26.43], [-6.62, 2.57, 25.08], [-2.89, 0.27, 25.08], [-5.08, 0.92, 24.9], [-8.86, 3.06, 24.89], [-6.67, 4.75, 24.44], [-13.37, -3.72, 24.44], [-5.13, 3.1, 24.27], [-11.19, -3.04, 24.27], [-4.6, 2.04, 22.92], [-9.01, 1.86, 22.91], [-3.05, 0.38, 22.7], [-6.83, 2.54, 22.72], [-15.13, -2.1, 22.33], [-11.33, -4.25, 22.32], [-3.09, 2.59, 22.1], [-6.83, 4.87, 22.08], [-2.53, 1.56, 20.79], [-6.93, 1.28, 20.83], [-9.14, 1.92, 20.56], [-4.78, 2.0, 20.62], [-13.12, -2.58, 20.04], [-6.92, 3.66, 20.03], [-11.56, -4.18, 20.11], [-15.26, -2.01, 20.1], [-13.92, -0.08, 31.48], [-0.84, -0.24, 31.48], [-12.33, -1.71, 31.44], [-16.12, 0.4, 31.43], [-13.9, 2.11, 30.91], [-10.13, -0.03, 30.9], [-12.4, 0.43, 30.78], [-9.12, -3.54, 30.78], [-11.85, -0.61, 29.42], [-16.27, -0.78, 29.42], [-0.99, -0.15, 29.2], [-14.09, -0.1, 29.2], [-11.89, 1.59, 28.79], [-9.28, -4.78, 28.79], [-10.35, -0.07, 28.59], [-7.09, -4.1, 28.59], [-10.99, -5.35, 27.24], [-14.25, -1.32, 27.24], [-16.44, -0.67, 27.06], [-12.06, -0.64, 27.07], [-9.87, 1.06, 26.62], [-14.24, 1.03, 26.61], [-9.49, -4.81, 26.43], [-12.06, 1.71, 26.43], [-15.95, 0.46, 25.08], [-12.22, -1.84, 25.08], [-14.41, -1.2, 24.91], [-11.19, -5.39, 24.9], [-9.0, -3.69, 24.45], [-12.21, 0.5, 24.45], [-14.45, 0.99, 24.27], [-10.02, 1.19, 24.27], [-13.93, -0.08, 22.93], [-0.87, -0.26, 22.91], [-12.38, -1.73, 22.72], [-16.16, 0.42, 22.73], [-13.96, 2.11, 22.34], [-10.17, -0.03, 22.34], [-12.42, 0.46, 22.12], [-9.16, -3.56, 22.09], [-11.84, -0.58, 20.79], [-16.3, -0.81, 20.76], [-1.03, -0.14, 20.6], [-14.12, -0.1, 20.6], [-11.89, 1.6, 20.21], [-9.32, -4.76, 20.12], [-10.33, -0.03, 20.14], [-7.08, -4.1, 20.14]], "relaxed_positions_A": [[-11.37, 3.63, 6.92], [-13.11, 0.44, 7.49], [-6.12, -2.03, 8.86], [-11.37, 2.01, 9.07], [-4.38, -0.47, 10.41], [-6.12, -3.66, 11.02], [-6.16, 0.02, 14.08], [-11.42, 3.29, 14.62], [-4.35, -0.56, 16.02], [-13.39, 1.8, 15.99], [-6.19, -2.14, 17.57], [-11.42, 1.22, 17.76], [-7.87, 3.63, 6.92], [-9.62, 0.44, 7.49], [-9.62, 4.3, 8.86], [-7.87, 2.01, 9.07], [-0.88, -0.47, 10.41], [-9.62, 2.67, 11.02], [-2.71, 0.11, 13.98], [-7.88, 3.32, 14.43], [-7.94, 5.77, 15.87], [-9.48, 1.79, 16.01], [-9.58, 4.23, 17.46], [-7.96, 1.22, 18.08], [-4.37, 3.63, 6.92], [-6.12, 0.44, 7.49], [-6.12, 4.3, 8.86], [-4.37, 2.01, 9.07], [-14.87, -0.47, 10.41], [-6.12, 2.67, 11.02], [-16.69, 0.14, 13.94], [-4.42, 3.22, 14.54], [-15.06, -0.62, 15.89], [-6.26, 1.76, 16.11], [-6.21, 4.21, 17.43], [-4.39, 1.26, 17.99], [-11.37, -2.7, 6.92], [-2.62, 0.44, 7.49], [-13.11, -2.03, 8.86], [-11.37, -4.32, 9.07], [-11.37, -0.47, 10.41], [-13.11, -3.66, 11.02], [-13.16, 0.02, 14.02], [-11.31, -3.03, 14.51], [-11.22, -0.56, 15.88], [-2.51, 1.81, 16.06], [-13.1, -2.06, 17.36], [-11.39, -5.34, 18.07], [-7.87, -2.7, 6.92], [-16.61, 0.44, 7.49], [-9.62, -2.03, 8.86], [-7.87, -4.32, 9.07], [-7.88, -0.47, 10.41], [-9.62, -3.66, 11.02], [-9.57, 0.13, 13.91], [-7.99, -2.97, 14.53], [-7.99, -0.55, 16.0], [-9.63, -4.6, 16.15], [-9.7, -2.08, 17.63], [-14.8, 0.93, 18.02], [-5.73, -2.2, 31.6], [-10.14, -2.35, 31.61], [-11.13, 2.51, 31.56], [-7.93, -1.71, 31.56], [-5.71, -0.0, 31.03], [-8.93, 4.18, 31.02], [-4.21, -1.68, 30.9], [-7.92, 0.68, 30.9], [-10.66, 3.6, 29.55], [-8.08, -2.89, 29.54], [-10.28, -2.26, 29.32], [-5.9, -2.22, 29.33], [-3.7, -0.52, 28.92], [-8.09, -0.56, 28.91], [-9.16, 4.15, 28.71], [-5.89, 0.12, 28.71], [-9.79, -1.13, 27.37], [-6.06, -3.43, 27.37], [-8.25, -2.78, 27.19], [-10.87, 3.58, 27.19], [-8.68, 5.28, 26.74], [-6.05, -1.08, 26.73], [-8.29, -0.59, 26.55], [-3.87, -0.41, 26.55], [-7.76, -1.66, 25.21], [-11.02, 2.38, 25.2], [-6.22, -3.31, 25.02], [-9.99, -1.16, 25.03], [-7.8, 0.54, 24.56], [-4.02, -1.61, 24.54], [-6.25, -1.12, 24.38], [-1.84, -0.94, 24.37], [-5.73, -2.19, 23.01], [-10.15, -2.36, 23.03], [-11.17, 2.5, 22.85], [-7.96, -1.68, 22.85], [-5.75, 0.0, 22.45], [-8.99, 4.2, 22.36], [-4.22, -1.64, 22.17], [-7.96, 0.64, 22.19], [-10.66, 3.63, 20.84], [-8.1, -2.92, 20.88], [-10.31, -2.23, 20.62], [-5.93, -2.21, 20.56], [-3.73, -0.51, 20.16], [-8.1, -0.62, 20.14], [-9.18, 4.19, 20.01], [-5.95, 0.07, 20.24], [-4.56, 2.02, 31.6], [-8.97, 1.87, 31.61], [-2.97, 0.4, 31.56], [-6.77, 2.51, 31.56], [-15.04, -2.11, 31.03], [-11.27, -4.26, 31.02], [-3.05, 2.54, 30.9], [-6.76, 4.9, 30.9], [-2.5, 1.49, 29.55], [-6.92, 1.33, 29.54], [-9.12, 1.96, 29.32], [-4.74, 2.0, 29.33], [-13.03, -2.63, 28.92], [-6.92, 3.66, 28.91], [-11.49, -4.29, 28.71], [-15.22, -1.99, 28.71], [-8.63, 3.09, 27.37], [-4.89, 0.79, 27.37], [-7.09, 1.44, 27.19], [-2.71, 1.47, 27.19], [-11.01, -3.17, 26.74], [-4.89, 3.14, 26.73], [-7.13, 3.63, 26.55], [-13.19, -2.52, 26.55], [-6.59, 2.56, 25.21], [-2.86, 0.26, 25.2], [-5.06, 0.91, 25.03], [-8.83, 3.06, 25.03], [-6.64, 4.75, 24.55], [-13.35, -3.73, 24.55], [-5.09, 3.1, 24.38], [-11.16, -3.04, 24.38], [-4.56, 2.03, 23.03], [-8.98, 1.86, 23.02], [-3.01, 0.38, 22.82], [-6.8, 2.54, 22.84], [-15.1, -2.09, 22.44], [-11.31, -4.25, 22.43], [-3.07, 2.59, 22.21], [-6.8, 4.87, 22.19], [-2.51, 1.57, 20.89], [-6.91, 1.31, 20.93], [-9.12, 1.95, 20.63], [-4.76, 2.01, 20.7], [-13.08, -2.55, 20.17], [-6.9, 3.67, 20.15], [-11.52, -4.13, 20.22], [-15.26, -2.01, 20.2], [-13.89, -0.09, 31.6], [-0.81, -0.24, 31.61], [-12.3, -1.71, 31.56], [-16.09, 0.4, 31.56], [-13.87, 2.11, 31.03], [-10.1, -0.04, 31.02], [-12.37, 0.43, 30.9], [-9.09, -3.54, 30.9], [-11.82, -0.62, 29.55], [-16.24, -0.78, 29.54], [-0.96, -0.15, 29.32], [-14.06, -0.11, 29.33], [-11.86, 1.59, 28.92], [-9.25, -4.78, 28.91], [-10.32, -0.07, 28.71], [-7.06, -4.1, 28.71], [-10.96, -5.35, 27.37], [-14.22, -1.32, 27.37], [-16.41, -0.67, 27.19], [-12.03, -0.64, 27.19], [-9.84, 1.05, 26.74], [-14.21, 1.03, 26.73], [-9.46, -4.81, 26.55], [-12.03, 1.7, 26.55], [-15.92, 0.45, 25.21], [-12.19, -1.85, 25.2], [-14.38, -1.21, 25.04], [-11.16, -5.39, 25.03], [-8.97, -3.69, 24.56], [-12.18, 0.49, 24.57], [-14.42, 0.99, 24.39], [-9.99, 1.18, 24.38], [-13.9, -0.08, 23.04], [-0.83, -0.26, 23.03], [-12.35, -1.74, 22.85], [-16.12, 0.43, 22.85], [-13.93, 2.11, 22.44], [-10.14, -0.04, 22.45], [-12.38, 0.45, 22.24], [-9.13, -3.56, 22.2], [-11.82, -0.59, 20.9], [-16.28, -0.78, 20.89], [-1.0, -0.11, 20.72], [-14.11, -0.1, 20.7], [-11.87, 1.6, 20.34], [-9.29, -4.78, 20.22], [-10.32, 0.01, 20.25], [-7.05, -4.1, 20.24]], "largest_force_eV_per_A": 0.072}, "notes_on_the_results": {"warnings": ["MoTe₂ has few states at its Fermi level, which its faces, strain or doping can therefore move, and it's calculated without spin–orbit coupling."]}, "run_times": ["structure search with the learned potential PET-MAD and D3 (204 atoms): 455 s on 16 vCPUs (AMD EPYC).", "r²SCAN+rVV10 relaxation of a slab in our DFT code, 5 runs (60 to 204 atoms): 102 to 1,477 s each on 16 vCPUs (Intel Xeon).", "r²SCAN+rVV10 single point of a slab in our DFT code, 2 runs (204 atoms): 516 to 620 s each on 60 vCPUs (Intel Xeon).", "r²SCAN+rVV10 single point of a slab in our DFT code, 3 runs (60 to 144 atoms): 246 to 592 s each on 16 vCPUs (Intel Xeon)."]}